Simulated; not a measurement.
{"formula": "CsInTe2", "space_group": "C2/c", "property": "a calculation that gave no result", "of": "a U for most anions' p and metals' d shells, and the gap", "method": {"name": "ACBN0, starting from the crystal as relaxed in r²SCAN+rVV10", "program": "Octopus 16.4", "in_general": "ACBN0 gives most anions' p shells and most metals' filled or filling d shells a U, from their Hartree–Fock energy, self-consistently in PBEsol without spin–orbit coupling. Its orbitals aren't orthogonalised, which can change gaps by 1 eV. A magnet starts from its ground state's order, and its orbitals' states aren't searched. On 67 crystals, four magnetic, our tests missed measured gaps by 0.5 eV on average, and by up to 2.4. Our own scripts read the gaps from them."}, "notes": ["Its times may leave out other runs that it had begun."], "structure": {"cell": {"a": 12.387, "b": 12.387, "c": 18.161, "beta": 99.83}, "sites": [["Cs", "8f", 0.0354, 0.1874, 0.3966], ["Cs", "8f", 0.2158, 0.4368, 0.1125], ["In", "8f", 0.1028, 0.1871, 0.6647], ["In", "8f", 0.1463, 0.4368, 0.8334], ["Te", "4e", 0, 0.4209, 0.25], ["Te", "4e", 0, 0.9542, 0.25], ["Te", "8f", 0.0471, 0.3127, 0.9314], ["Te", "8f", 0.2042, 0.0606, 0.5679], ["Te", "8f", 0.2337, 0.188, 0.2513]], "relaxed_in": "r²SCAN+rVV10", "starting_structure": "a measured one from the Crystallography Open Database"}, "notes_on_the_results": {"notes": ["The calculation was stopped at our limit on time or memory, which doesn't show that ACBN0 fails here."]}, "run_times": {"this_calculation": ["Octopus, PBEsol ACBN0 self-consistent DFT+U ground state, unfinished (32 atoms, 2×2×2 k-mesh, 74×52×108 real-space grid): 9.8 h on 60 vCPUs (Intel Xeon)."]}}